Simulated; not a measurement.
{"formula": "YCo2RuGa4", "space_group": "R-3m", "property": "plasma frequency and Fermi velocity", "method": {"name": "r²SCAN", "program": "The DFT code and BoltzTraP2 26.3.1", "known_error": "In our tests on 28 metals, its plasma frequencies missed the measured ones by 13% in the median and were mostly too high, most of all in the magnets Fe and FeSn, at 1.7 and 2.6 times the measured."}, "notes": ["BoltzTraP2 interpolated the bands from 1720 irreducible k-points. The sums over the Fermi surface are at 300 K, without spin–orbit coupling, averaged over magnetic domains. The plasma frequency is Drude's, unscreened. All electrons are taken to have one mean free path λ, which isn't calculated. Correlations that make electrons heavier are left out.", "These are the figures of the magnetic order that is given, and can change much with that order.", "The remaining notes are on the crystal's structure and ground state.", "r²SCAN puts the magnetic metals Cr, Fe and Co too low in energy beside many of their compounds, so one that has been made can seem unstable, most of all where that element is among its competing phases.", "r²SCAN can give a metal moments that are too large, or that the real one lacks, and can choose the wrong order."], "caution": "The crystal's structure or ground state is in some doubt; see the notes after the results.", "values": {"plasma_frequency_eV": 2.82, "rms_fermi_velocity_1e5_m_per_s": 3.43, "resistivity_times_mean_free_path_1e-16_ohm_m2": 22.5, "lowest_plasma_frequency_eV": 1.58, "highest_plasma_frequency_eV": 3.27, "resistivity_times_mean_free_path_along_best_axis_1e-16_ohm_m2": 17.1, "resistivity_times_mean_free_path_along_worst_axis_1e-16_ohm_m2": 61.8}, "structure": {"cell": {"a": 4.06, "c": 26.07}, "sites": [["Y", "3a", 0, 0, 0], ["Co", "6c", 0, 0, 0.236], ["Ru", "3b", 0, 0, 0.5], ["Ga", "6c", 0, 0, 0.1304], ["Ga", "6c", 0, 0, 0.4033]], "relaxed_in": "r²SCAN", "starting_structure": "a calculated one from the Alexandria database"}, "ground_state": {"method": "r²SCAN", "program": "dft", "energy_above_hull_meV_per_atom": 114, "magnetic_order": "antiferromagnetic"}, "notes_on_the_results": {"notes": ["The plasma frequency is 3.27 eV in the ab plane and 1.58 along c, with a root mean square of 2.82. On their own k-mesh, these sums have 0.40 states per eV and atom at the Fermi level.", "The resistivity times λ is 17.1 × 10⁻¹⁶ Ω m² in the ab plane and 61.8 along c, with a harmonic mean of 22.5.", "The remaining notes are on the crystal's structure and ground state.", "In its magnetic order, a distortion strains the crystal by up to 0.3%, which is averaged out in the structure that is given."]}, "run_times": {"this_property": ["r²SCAN single point with band energies, 11 runs (16 atoms, 400 k-points, spin-polarised): from 42 s (bands at 88 k-points) to 2.2 min (bands at 234 k-points) on 16 vCPUs, summing to 17 min.", "BoltzTraP2, band interpolation and Boltzmann transport, 4 runs (16 atoms): from 7 s (20 bands, 88 irreducible k-points) to 26 s (20 bands, 1,720 irreducible k-points) on 4 vCPUs (AMD EPYC), summing to 47 s.", "Together these used 4.5 vCPU-hours."]}}